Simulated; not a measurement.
{"subject": "Segregation of Ti to the coincidence interface of Cu(111) with Ru(0001)", "series": ["Guests at the coincidence interface of Cu(111) with Ru(0001), in which the guest changes", "Ti at the interfaces of Cu (fcc), in which the other material or the faces that meet changes"], "method": "Plane-wave PAW r²SCAN, at a cutoff of 450 eV, with no spin–orbit coupling, zero-point energy or entropy. The periodic cell has 139 sites and one guest for every 0.72 nm² of the interface, 9.1 Å from its images. Its size is fixed, and its second interface, whose atoms are held, is 14.7 Å away across the Cu. The learned potential PET-MAD proposed forms at the interface from 25 starts. r²SCAN relaxed 7 of those forms, mostly the likeliest to be lowest. The perfect crystal, in a cell of 108 sites, was searched likewise. The starts had the guest both on sites and in holes, and an atom that it replaces goes to the perfect crystal. A guest beside a vacancy wasn't tried, and a large one may lie lower there. Nor was it tried on the sites of the Ru or inside that, where it may lie lower. Relaxations ran to 0.015 eV/Å, looser than the program's default, on 6 k-points with a Gaussian smearing of 0.25 eV. Each energy is a single point on 35 k-points, at a smearing of 0.15 eV, with a search for lower electronic states, extrapolated to no smearing. In those the program solves a few k-points and interpolates to the rest, which isn't its default, and the search's trials take a coarser mesh. The other cells' meshes are about as dense. The other methods are such single points on r²SCAN's lowest structures, scaled to their own volume of Cu: PBEsol (360 eV, lengths × 0.9964) and RPBE (360 eV, lengths × 1.0269). Neighbours are an element's atoms up to 1.25 times as far as its nearest. A segregation energy is a form's energy less that of the guest's lowest form in the perfect crystal, so a negative one means that the interface binds it. Whether the guest would dissolve or precipitate isn't tested.", "known_errors": "In our tests on 6 cases at interfaces, twice the area moved the lowest segregation energy by 0.04 eV on average (8% of the mean size, and at most 0.11 eV), and the change in the work of separation by 0.07 eV on average (8% of the mean size, and at most 0.18 eV). Harder searches on other potentials found a form over 0.05 eV lower, in the bulk or at the interface, in none of 20 random cases, and on the faces in 4 of 20. None of those tests had a compound wire or SiO2. ", "lab_check": "Too few measurements could be compared to pass or fail our segregation energies at interfaces. Against the only one, a loosely measured enthalpy at Al's interface with Al₂O₃, r²SCAN bound the guest too weakly, by 57% of the measured size.", "clean_interface": {"method": "r²SCAN", "surface_cells_of_wire_and_partner": [13, 12], "angle_between_their_shortest_lattice_vectors_deg": 16.1, "wire_strain_percent": 0, "partner_principal_strains_percent": [-2.7, -2.7], "wire_thickness_A": 14.7, "partner_thickness_A": 8.7, "wire_atoms_in_a_full_layer": 13, "wire_atoms_added_at_the_interface": 0, "wires_outer_layers": [{"atoms": 13, "spacing_from_the_partners_first_layer_A": 2.29}], "pairs_across_the_interface": {"Cu-Ru": {"shortest_A": 2.47, "within_3.34_A": {"pairs_per_nm2": 58.4, "mean_A": 2.85}}}, "work_of_separation_J_m2": 3.27, "work_of_parting_one_layer_within_the_wire_J_m2": 3.22, "found_by": "learned potentials' searches over translations and the number of the wire's atoms, with the lowest forms relaxed in r²SCAN. The orientation and termination were chosen, and the interface was kept sharp."}, "in_the_perfect_crystal": [{"form": "in place of Cu", "r²SCAN": {"site_without_the_guest": {"neighbours": "12 Cu at a mean 2.53 Å", "Voronoi_volume_A3": 11.4}, "guest_to_neighbours_A": {"Cu": [2.57, 2.57, 2.57, 2.57, 2.57, 2.57, 2.57, 2.57, 2.57, 2.57, 2.57, 2.57]}, "guest_Voronoi_volume_A3": 12.0, "largest_move_of_the_host_A": 0.04, "guest_Bader_charge_e": 1.39}}], "at_the_interface": [{"form": "in place of Cu, 1.2 Å from the plane (the roomiest site)", "such_places_per_nm2": 4.17, "r²SCAN": {"site_without_the_guest": {"neighbours": "9 Cu at a mean 2.52 Å and 1 Ru at a mean 2.47 Å", "Voronoi_volume_A3": 12.2}, "guest_off_that_site_A": 0.33, "guest_to_neighbours_A": {"Ru": [2.27], "Cu": [2.57, 2.57, 2.6, 2.61, 2.62, 2.62, 2.66, 2.7, 2.7]}, "guest_Voronoi_volume_A3": 13.1, "largest_move_of_the_host_A": 0.26, "guest_Bader_charge_e": 1.38, "segregation_energy_eV": -1.04}}, {"form": "in place of Cu, 1.1 Å from the plane", "such_places_per_nm2": 4.17, "r²SCAN": {"site_without_the_guest": {"neighbours": "9 Cu at a mean 2.54 Å and 3 Ru at a mean 2.73 Å", "Voronoi_volume_A3": 12.2}, "guest_to_neighbours_A": {"Ru": [2.42, 2.6, 2.71], "Cu": [2.49, 2.59, 2.61, 2.62, 2.63, 2.65, 2.7, 2.74, 2.75]}, "guest_Voronoi_volume_A3": 12.7, "largest_move_of_the_host_A": 0.13, "guest_Bader_charge_e": 1.39, "segregation_energy_eV": -0.99}}, {"form": "in place of Cu, 1.1 Å from the plane", "such_places_per_nm2": 4.17, "r²SCAN": {"site_without_the_guest": {"neighbours": "9 Cu at a mean 2.54 Å and 3 Ru at a mean 2.81 Å", "Voronoi_volume_A3": 12.2}, "guest_to_neighbours_A": {"Ru": [2.39, 2.56], "Cu": [2.49, 2.51, 2.57, 2.64, 2.66, 2.66, 2.68, 2.71, 2.72]}, "guest_Voronoi_volume_A3": 12.6, "largest_move_of_the_host_A": 0.18, "guest_Bader_charge_e": 1.39, "segregation_energy_eV": -0.92}}, {"form": "in place of Cu, 1.1 Å from the plane", "such_places_per_nm2": 4.17, "r²SCAN": {"site_without_the_guest": {"neighbours": "9 Cu at a mean 2.53 Å and 3 Ru at a mean 2.80 Å", "Voronoi_volume_A3": 12.2}, "guest_to_neighbours_A": {"Ru": [2.33, 2.76], "Cu": [2.5, 2.54, 2.58, 2.64, 2.64, 2.64, 2.65, 2.66, 2.73]}, "guest_Voronoi_volume_A3": 12.7, "largest_move_of_the_host_A": 0.24, "guest_Bader_charge_e": 1.38, "segregation_energy_eV": -0.9}}, {"form": "in place of Cu, 1.1 Å from the plane", "such_places_per_nm2": 1.39, "r²SCAN": {"site_without_the_guest": {"neighbours": "9 Cu at a mean 2.54 Å and 3 Ru at a mean 2.68 Å", "Voronoi_volume_A3": 12.0}, "guest_to_neighbours_A": {"Cu": [2.54, 2.55, 2.55, 2.63, 2.64, 2.64, 2.69, 2.69, 2.69], "Ru": [2.54, 2.57, 2.57]}, "guest_Voronoi_volume_A3": 12.5, "largest_move_of_the_host_A": 0.09, "guest_Bader_charge_e": 1.38, "segregation_energy_eV": -0.83}}, {"form": "in place of Cu, 3.2 Å from the plane", "such_places_per_nm2": 4.17, "r²SCAN": {"site_without_the_guest": {"neighbours": "12 Cu at a mean 2.54 Å", "Voronoi_volume_A3": 11.5}, "guest_to_neighbours_A": {"Cu": [2.53, 2.56, 2.56, 2.56, 2.57, 2.57, 2.58, 2.58, 2.59, 2.6, 2.6, 2.6]}, "guest_Voronoi_volume_A3": 12.1, "largest_move_of_the_host_A": 0.07, "guest_Bader_charge_e": 1.39, "segregation_energy_eV": -0.21}}, {"form": "in place of Cu, 3.3 Å from the plane (the tightest site)", "such_places_per_nm2": 1.39, "r²SCAN": {"site_without_the_guest": {"neighbours": "12 Cu at a mean 2.52 Å", "Voronoi_volume_A3": 11.3}, "guest_to_neighbours_A": {"Cu": [2.55, 2.55, 2.55, 2.55, 2.56, 2.56, 2.56, 2.56, 2.57, 2.59, 2.59, 2.59]}, "guest_Voronoi_volume_A3": 11.9, "largest_move_of_the_host_A": 0.08, "guest_Bader_charge_e": 1.38, "segregation_energy_eV": -0.09}}], "lowest_form": {"segregation_energy_eV": {"r²SCAN": -1.04, "PBEsol": -0.96, "RPBE": -0.95}, "agreement": "The methods agree on the sign. In r²SCAN, PBEsol and RPBE the interface binds the guest. They span 0.09 eV, or 9% of the largest."}, "cohesion": {"method": "The cell is parted between its two materials by 13 Å of vacuum, with a dipole correction, and relaxed. The change in the work of separation is the guest's energy on the faces less that in its lowest form at the interface (Rice and Wang's measure), so a positive one strengthens it and a negative one embrittles it. This is ideal brittle parting, with no plasticity, and it matters only as far as the guest gathers there. r²SCAN relaxed 5 of the potential's forms on the faces. The two materials stay joined at the cell's second interface.", "lab_check": "This sort missed its lab check, of the sign of a guest's effect on adhesion. With the guest in the lowest form that counted on either face, r²SCAN (in some cases r²SCAN+rVV10) had the right sign in 12 of 13 cases where it lowers a measured adhesion, and in 6 of 11 where it raises one (3 of 11 before we found values on oxides' faces unsound, and stopped counting them). With the guest kept on the wire's face those were 9 of 13 and 9 of 11. Most of the measurements are loose, and a bare face can be far more reactive than a real one.", "doubts": ["Some of these results are doubtful; see the notes after them."], "with_the_guest_on_the_face_of_the_wire": {"form": "in place of Cu, 1.9 Å beneath the outermost plane of the face of Cu", "r²SCAN": {"site_without_the_guest": {"neighbours": "12 Cu at a mean 2.52 Å", "Voronoi_volume_A3": 11.4}, "guest_to_neighbours_A": {"Cu": [2.53, 2.53, 2.53, 2.56, 2.56, 2.56, 2.56, 2.56, 2.56, 2.63, 2.63, 2.64]}, "guest_Voronoi_volume_A3": 12.0, "largest_move_of_the_host_A": 0.14, "guest_Bader_charge_e": 1.39, "change_in_work_function_eV": -0.03, "segregation_energy_eV": -0.2}, "change_in_work_of_separation_eV_per_guest": {"r²SCAN": 0.84, "PBEsol": 0.77, "RPBE": 0.77}, "at_this_coverage": {"r²SCAN": {"J_m2": 0.19, "percent_of_the_clean_work": 5.7}}, "agreement": "The methods agree on the sign. In r²SCAN, PBEsol and RPBE it raises the work of this parting, which isn't the easiest. They span 0.07 eV, or 8% of the largest."}, "with_the_guest_on_the_face_of_the_other_material": {"form": "added, 1.8 Å beyond the outermost plane of the face of Ru", "r²SCAN": {"guest_to_neighbours_A": {"Ru": [2.35, 2.36, 2.36]}, "largest_move_of_the_host_A": 0.1, "guest_Bader_charge_e": 1.12, "change_in_work_function_eV": -1.23, "segregation_energy_eV": -0.82}, "change_in_work_of_separation_eV_per_guest": {"r²SCAN": 0.23, "PBEsol": 0.28, "RPBE": 0.26}, "at_this_coverage": {"r²SCAN": {"J_m2": 0.05, "percent_of_the_clean_work": 1.6}}, "agreement": "The methods agree on the sign. In r²SCAN, PBEsol and RPBE it raises the work of separation of the interface. They span 0.05 eV, or 18% of the largest."}, "notes_on_the_results": {"doubts": ["The clean Cu parts more easily within itself, so this isn't where the joint would break, and its own atoms may also gain by staying on the other face."]}}, "structure": {"about": "The lowest form at the interface, relaxed in r²SCAN, in Å, from the guest outwards. The interface is normal to z.", "cell": [[8.849, 2.189, 0.0], [-6.32, 6.568, 0.0], [0.0, 0.0, 23.36]], "atoms": "Ti 0.00 0.00 0.00; Ru -0.18 0.28 2.25; Cu 1.40 -2.15 -0.17; Cu -1.24 -2.25 -0.15; Cu 2.58 0.22 -0.22; Cu -2.61 -0.05 -0.17; Cu 1.13 2.35 -0.25; Cu -1.42 2.19 -0.20; Cu 0.00 -1.46 -2.23; Cu 1.24 0.78 -2.26; Cu -1.30 0.75 -2.24; Ru 0.42 -2.29 2.12; Ru 2.33 -0.52 2.13; Ru -2.08 -1.52 2.12; Ru 1.76 2.06 2.13; Ru -2.68 1.02 2.11; Ru -0.75 2.83 2.13; Cu 2.52 -1.39 -2.23; Cu -2.51 -1.45 -2.21; Cu -0.08 2.95 -2.26; Cu 3.78 -2.06 -0.12; Cu -3.82 2.20 -0.10; Cu 1.24 -3.63 -2.21; Ru 0.88 -0.84 4.28; Cu -1.30 -3.66 -2.21; Cu -3.80 0.78 -2.21; Cu 2.51 2.96 -2.24; Cu 3.82 0.80 -2.24; Cu -1.27 -0.72 -4.29; Cu -2.59 2.98 -2.22; Cu 1.25 -0.72 -4.30; Cu -0.02 1.47 -4.31; Ru -1.66 -0.10 4.31; Ru 0.26 1.75 4.29; Ru 2.98 -3.04 2.12; Ru -1.41 -4.11 2.13; Cu 5.06 0.07 -0.10; Ru -1.03 -2.65 4.26; Ru -4.59 -0.86 2.13; Cu -5.16 0.15 -0.14; Ru 2.78 0.99 4.24; Cu -0.02 -2.93 -4.29; Cu 2.53 1.47 -4.31; Cu -2.54 1.49 -4.30; Ru -2.27 2.46 4.26; Ru 4.89 -1.22 2.15; Ru 1.51 -3.38 4.25; Cu 5.03 -1.41 -2.21; Ru 3.41 -1.56 4.26; Cu 2.50 -2.90 -4.28; Cu -3.78 -0.71 -4.28; Cu 3.78 -0.71 -4.29; Cu -2.54 -2.91 -4.27; Cu 1.25 3.65 -4.29; Cu -1.29 3.67 -4.29; Ru -3.54 -1.92 4.27; Ru -5.21 1.71 2.13; Ru -4.17 0.63 4.25; Cu 0.00 -0.01 -6.36; Ru -0.17 0.28 6.40; Cu 6.20 -2.16 -0.11; Cu -6.35 2.28 -0.12; Cu -5.06 1.47 -4.28; Cu -1.27 -2.20 -6.34; Cu -2.52 0.00 -6.35; Ru 0.46 -2.29 6.42; Cu 1.27 2.18 -6.36; Ru 2.35 -0.45 6.40; Cu 2.52 -0.01 -6.35; Cu 1.25 -2.20 -6.35; Cu -1.27 2.19 -6.36; Ru -2.07 -1.55 6.44; Ru 1.73 2.10 6.40; Ru -2.70 1.01 6.42; Ru -0.81 2.83 6.43; Ru 5.94 -2.28 4.27; Ru 2.98 -3.01 6.42; Cu 3.78 -2.20 -6.35; Cu -3.80 2.18 -6.36; Ru -1.44 -4.11 6.43; Ru -4.60 -0.82 6.41; Ru -6.70 1.36 4.24; Cu 5.06 -0.01 -6.34; Cu -5.04 -0.01 -6.35; Ru 4.88 -1.18 6.43; Ru -5.24 1.73 6.41; Cu 0.00 -1.49 -8.41; Cu -1.26 0.72 -8.42; Cu 1.27 0.70 -8.42; Ru 0.90 -0.83 8.53; Ru -1.62 -0.09 8.53; Ru 0.21 1.73 8.53; Cu -2.52 -1.48 -8.39; Cu 0.02 2.89 -8.41; Cu 2.51 -1.50 -8.42; Ru -1.00 -2.68 8.52; Ru 2.77 1.04 8.53; Ru -2.31 2.49 8.54; Cu 6.32 -2.20 -6.34; Cu -6.32 2.17 -6.35; Cu -1.25 -3.69 -8.39; Cu 2.55 2.87 -8.41; Cu 3.80 0.69 -8.41; Cu -3.77 0.70 -8.42; Cu -2.53 2.89 -8.42; Cu 1.26 -3.69 -8.42; Ru 3.39 -1.50 8.53; Ru 1.50 -3.39 8.54; Ru -3.53 -1.86 8.52; Ru -4.16 0.66 8.54; Cu 5.05 -1.49 -8.39; Cu -1.27 -0.74 -10.45; Cu 0.04 1.42 -10.49; Cu 1.25 -0.78 -10.49; Ru 5.88 -2.27 8.52; Cu -0.03 -0.03 10.78; Cu 0.01 -2.96 -10.46; Cu 2.55 1.38 -10.49; Cu -2.51 1.43 -10.51; Ru -6.74 1.35 8.53; Cu -1.17 2.09 10.80; Cu 1.36 2.13 10.78; Cu 2.54 -0.16 10.78; Cu 1.27 -2.21 10.80; Cu -2.51 -2.97 -10.40; Cu 1.33 3.58 -10.44; Cu -1.23 3.59 -10.46; Cu 3.77 -0.82 -10.45; Cu -2.64 -0.09 10.82; Cu -3.79 -0.80 -10.46; Cu -1.32 -2.16 10.92; Cu 2.52 -2.98 -10.50; Cu -3.76 2.11 10.76; Cu -5.02 1.39 -10.50; Cu 3.89 -2.39 10.82; Cu -5.07 -0.13 10.80; Cu 5.03 -0.21 10.92; Cu -6.23 2.23 10.82; Cu 6.48 -2.26 10.92"}, "run_times": ["relaxations with the learned potential PET-MAD, which propose the guest's sites, 3 runs (108 to 139 atoms): 88 to 313 s each on 16 vCPUs (AMD EPYC).", "r²SCAN relaxation, 7 runs (108 to 139 atoms): 95 to 485 s each on 8 vCPUs (AMD EPYC).", "r²SCAN single point, with a search for lower electronic states, in the DFT code, 3 runs (108 to 139 atoms): 354 to 867 s each on 16 vCPUs (AMD EPYC).", "PBEsol stresses of the perfect crystal, for its lattice, in the DFT code (1 atoms): 4 s on 16 vCPUs (AMD EPYC).", "PBEsol single point, with a search for lower electronic states, in the DFT code, 2 runs (108 atoms): 319 to 601 s each on 8 vCPUs (AMD EPYC).", "RPBE stresses of the perfect crystal, for its lattice, in the DFT code (1 atoms): 5 s on 16 vCPUs (AMD EPYC).", "RPBE single point, with a search for lower electronic states, in the DFT code, 2 runs (108 atoms): 466 to 1,300 s each on 8 vCPUs (AMD EPYC).", "r²SCAN relaxation, 9 runs (139 atoms): 315 to 1,026 s each on 16 vCPUs (AMD EPYC, Intel Xeon).", "r²SCAN single point, with a search for lower electronic states, in the DFT code, 10 runs (139 to 140 atoms): 41 to 56 s each on one H200.", "PBEsol single point, with a search for lower electronic states, in the DFT code (139 atoms): 727 s on 16 vCPUs (AMD EPYC).", "PBEsol single point, with a search for lower electronic states, in the DFT code (139 atoms): 26 s on one H100.", "RPBE single point, with a search for lower electronic states, in the DFT code (139 atoms): 770 s on 16 vCPUs (AMD EPYC).", "RPBE single point, with a search for lower electronic states, in the DFT code, 5 runs (139 to 140 atoms): 28 to 49 s each on one H200.", "r²SCAN relaxation, in which at least one calculation stopped for want of memory, 2 runs: 1,254 to 1,507 s each on 16 vCPUs (AMD EPYC).", "r²SCAN relaxation, 4 runs (139 to 140 atoms): 17 to 39 s each on one H200.", "r²SCAN single point, with a search for lower electronic states, in the DFT code (139 atoms): 81 s on one H100.", "PBEsol single point, with a search for lower electronic states, in the DFT code, 4 runs (139 to 140 atoms): 35 to 40 s each on one H200."]}